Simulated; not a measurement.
{"formula": "Ge7Si25", "space_group": "P1", "property": "Seebeck coefficient against doping and temperature", "of": {"carriers": "holes"}, "method": {"name": "Boltzmann equation at a constant relaxation time, on HSE06's bands with spin–orbit coupling, as our own script fitted them to its levels and r²SCAN's", "program": "The DFT code and BoltzTraP2 26.3.1", "known_error": "In our tests on 16 doped crystals with gaps under 1 eV in r²SCAN, it missed 66 measured coefficients by 20 μV/K in the median, and nine in ten by under 70. Our checks add no k-points between the lines that a note describes, so a value can occasionally be off by several times what they show, above all where many bands cross near an edge, as in a supercell."}, "notes": ["Each mass is that of one parabolic band with as many holes and the same conductivity or Seebeck coefficient. Those are of the holes alone, and count the undoped crystal's own among them.", "The values without an axis are for grains of all orientations side by side. In so low a symmetry the axes are the conductivity's principal ones, which are found anew at each doping and temperature.", "While one sign of carrier conducts, the coefficient depends on how the relaxation time changes with energy, and not on its length. The second set of values has scattering in proportion to the density of states, which in doped crystals missed measurements by more, nearly always falling short, and sometimes had the wrong sign.", "Doping only moves the Fermi level in the static crystal's bands, which is crude at 10²¹ per cm³. Phonon drag and polarons are left out, and whether the crystal can be so doped or so heated isn't calculated."], "caution": "Some of these results are doubtful; see the notes after them.", "values": {"net_doping_per_cm3": [1e+18, 1e+19, 1e+20, 1e+21], "seebeck_coefficient_microvolt_per_K": {"300 K": [470, 279, 121, 33], "600 K": [581, 385, 201, 64], "900 K": [604, 443, 252, 89]}, "seebeck_coefficient_with_scattering_by_density_of_states_microvolt_per_K": {"300 K": [387, 202, 70, 21], "600 K": [503, 309, 140, 41], "900 K": [544, 374, 192, 58]}, "seebeck_coefficient_by_axis_microvolt_per_K": {"best conducting": {"300 K": [468, 276, 119, 36], "600 K": [579, 383, 200, 67], "900 K": [604, 443, 253, 92]}, "second": {"300 K": [471, 279, 120, 35], "600 K": [582, 385, 202, 66], "900 K": [605, 444, 252, 90]}, "third": {"300 K": [472, 281, 123, 26], "600 K": [583, 386, 202, 58], "900 K": [604, 442, 250, 85]}}, "conductivity_over_relaxation_time_1e18_per_ohm_m_s": {"300 K": [0.082, 0.83, 8.1, 74], "600 K": [0.08, 0.8, 7.9, 73], "900 K": [0.081, 0.78, 7.7, 71]}, "conductivity_over_relaxation_time_by_axis_1e18_per_ohm_m_s": {"best conducting": {"300 K": [0.086, 0.86, 8.3, 77], "600 K": [0.082, 0.82, 8.0, 77], "900 K": [0.083, 0.79, 7.9, 75]}, "second": {"300 K": [0.083, 0.84, 8.2, 76], "600 K": [0.081, 0.81, 8.0, 75], "900 K": [0.082, 0.79, 7.8, 73]}, "third": {"300 K": [0.078, 0.78, 7.7, 69], "600 K": [0.077, 0.77, 7.6, 68], "900 K": [0.078, 0.75, 7.4, 66]}}, "undoped_seebeck_coefficient_microvolt_per_K": {"600 K": null, "900 K": -30}, "undoped_seebeck_coefficient_with_scattering_by_density_of_states_microvolt_per_K": {"600 K": null, "900 K": null}, "undoped_seebeck_coefficient_by_axis_microvolt_per_K": {"best conducting": {"600 K": null, "900 K": -44}, "second": {"600 K": null, "900 K": -24}, "third": {"600 K": null, "900 K": null}}, "undoped_conductivity_over_relaxation_time_1e18_per_ohm_m_s": {"600 K": 0.00041, "900 K": 0.024}, "undoped_conductivity_over_relaxation_time_by_axis_1e18_per_ohm_m_s": {"best conducting": {"600 K": 0.00042, "900 K": 0.024}, "second": {"600 K": 0.00042, "900 K": 0.024}, "third": {"600 K": 0.00038, "900 K": 0.022}}, "undoped_carriers_of_each_sign_per_cm3": {"600 K": 2400000000000000.0, "900 K": 1.5e+17}, "fermi_level_below_the_valence_band_top_eV": {"300 K": [-0.06, 0.0, 0.1, 0.35], "600 K": [-0.2, -0.08, 0.06, 0.34], "900 K": [-0.36, -0.18, 0.02, 0.33]}, "conductivity_mass_in_electron_masses": {"300 K": [0.34, 0.34, 0.35, 0.38], "600 K": [0.35, 0.35, 0.36, 0.38], "900 K": [0.36, 0.36, 0.37, 0.39]}, "seebeck_mass_in_electron_masses": {"300 K": [0.84, 0.86, 0.98, 1.1], "600 K": [0.99, 0.99, 1.0, 1.1], "900 K": [1.0, 1.0, 1.1, 1.0]}, "highest_power_factor_over_relaxation_time_1e10_W_per_m_K2_s": {"300 K": 12, "600 K": 38, "900 K": 66}, "doping_at_that_power_factor_per_cm3": {"300 K": 2e+20, "600 K": 3e+20, "900 K": 4e+20}, "seebeck_coefficient_at_that_power_factor_microvolt_per_K": {"300 K": 82, "600 K": 123, "900 K": 141}, "with_a_coefficient_of_at_least_100_microvolt_per_K": {"highest_power_factor_over_relaxation_time_1e10_W_per_m_K2_s": {"300 K": 12}, "doping_at_that_power_factor_per_cm3": {"300 K": 2e+20}, "seebeck_coefficient_at_that_power_factor_microvolt_per_K": {"300 K": 100}}, "gap_of_these_bands_eV": 1.04}, "structure": {"cell": {"a": 7.762, "b": 8.677, "c": 11.642, "alpha": 107.35, "beta": 90.01, "gamma": 116.57}, "sites": [["Ge", "1a", 0, 0, 0], ["Ge", "1a", 0.0375, 0.5658, 0.1286], ["Ge", "1a", 0.309, 0.1231, 0.747], ["Ge", "1a", 0.4374, 0.3738, 0.2505], ["Ge", "1a", 0.5945, 0.1821, 0.875], ["Ge", "1a", 0.6874, 0.8759, 0.2529], ["Ge", "1a", 0.7506, 0.5036, 0], ["Si", "1a", 0.0639, 0.6243, 0.7502], ["Si", "1a", 0.0932, 0.19, 0.8745], ["Si", "1a", 0.1254, 0.2509, 0.5012], ["Si", "1a", 0.1536, 0.8068, 0.6235], ["Si", "1a", 0.1919, 0.8805, 0.2548], ["Si", "1a", 0.2166, 0.4372, 0.377], ["Si", "1a", 0.2522, 0.4998, 0.9981], ["Si", "1a", 0.2821, 0.0585, 0.1259], ["Si", "1a", 0.3451, 0.687, 0.8748], ["Si", "1a", 0.3745, 0.7493, 0.5008], ["Si", "1a", 0.4083, 0.3161, 0.6234], ["Si", "1a", 0.4684, 0.9411, 0.38], ["Si", "1a", 0.499, 0.9956, 0.0025], ["Si", "1a", 0.5281, 0.5622, 0.1241], ["Si", "1a", 0.5626, 0.6259, 0.7488], ["Si", "1a", 0.6278, 0.2527, 0.5021], ["Si", "1a", 0.657, 0.8115, 0.6237], ["Si", "1a", 0.7219, 0.4376, 0.3766], ["Si", "1a", 0.7805, 0.0645, 0.1269], ["Si", "1a", 0.815, 0.1227, 0.7478], ["Si", "1a", 0.8432, 0.6866, 0.8707], ["Si", "1a", 0.8755, 0.748, 0.5001], ["Si", "1a", 0.9077, 0.3129, 0.6261], ["Si", "1a", 0.9374, 0.3735, 0.2525], ["Si", "1a", 0.9726, 0.9389, 0.3784]], "relaxed_in": "r²SCAN", "starting_structure": "a calculated one from the Open Quantum Materials Database"}, "ground_state": {"method": "r²SCAN", "program": "dft", "energy_above_hull_meV_per_atom": 6, "magnetic_order": "none"}, "notes_on_the_results": {"notes": ["The bands are r²SCAN's, corrected by a fit to HSE06's own levels at 36 k-points. Near the edges the fit misses a point that is left out of it by about 4 meV, on average.", "The bands have a gap of 1.04 eV, against a gap of 0.70 eV in r²SCAN with spin–orbit coupling.", "Within 0.3 eV of their top, the valence bands have maxima at Γ (one valley, shared by 2 bands) and at Γ (one valley, 0.12 eV lower).", "The sums count the calculated bands' states within 1.2 eV of the band edges, with BoltzTraP2's limit on the Fermi function's argument (fd._FD_XMAX) set to 60. For the second set, our script finds the mean squared velocity at each energy in bins of 0.005 meV, on up to eight randomly shifted k-meshes.", "BoltzTraP2 interpolated the bands from 1,624 k-points that symmetry leaves distinct, and misses further points near the edges by about 3 meV. The crystal's lattice planes lie up to 11.0 Å apart, so each k-point near a band edge was put on a line of 12 across the zone, at right angles to those planes. As a check, the sums were repeated with lines of half as many, and with a Fourier series that is smoother from one line to the next, each time with other random shifts. That changes the given tables of Seebeck coefficients and conductivities by 5% or less, with a coefficient's size taken as at least 86 μV/K and at most 500. Any that it changes by over 5%, or doesn't give, is null, as is an axis's coefficient wherever its conductivity is. So is any mass or power factor that rests on one, or itself changes by over 10%, or whose best doping isn't settled.", "The undoped crystal's own electrons and holes change the coefficient by 10 μV/K or more up to 10¹⁸ per cm³ at 900 K, and the second set's often at heavier doping and lower temperature too. Those values hang on the gap, and on giving electrons and holes the same relaxation time.", "The undoped values hang on the gap, and the coefficient above all on the assumption that electrons and holes have the same relaxation time. At 600 K they hold only for a perfect crystal, since a real one's defects can outnumber so few carriers. At 300 K so few carriers cross the gap that they aren't given.", "The highest power factor is sought among the dopings of 10¹⁷ to 10²¹ per cm³ that give the coefficient the carriers' own sign, and leave the Fermi level within 0.5 eV of the gap. At 300 K its coefficient is under 100 μV/K in size, so the carriers' own conduction of heat would leave a poor thermoelectric.", "The remaining notes are on the crystal's structure and ground state.", "At its size, the gap in r²SCAN is typically 20 to 40% too narrow, by our tests, and can be under half the real one."]}, "run_times": {"this_property": ["r²SCAN+SOC single point with band energies, 12 runs (32 atoms, 48 k-points): from 63 s (bands at 7 k-points) to 3.2 min (bands at 61 k-points) on 16 vCPUs (AMD EPYC), summing to 26 min.", "Gaussian-process model of a hybrid's correction to the bands, 3 runs: 4 to 5 s each on 4 vCPUs (AMD EPYC), summing to 14 s.", "HSE06+SOC single point with band energies, 4 runs (32 atoms, 8 k-points, light settings): from 4.2 min (bands at 6 k-points) to 8.1 min (bands at 9 k-points) on 32 vCPUs (AMD EPYC), summing to 23 min.", "r²SCAN+SOC single point with band energies, 16 runs (32 atoms, 48 k-points): from 2.9 min to 14 min (both of those: bands at 68 k-points) on 16 vCPUs (Intel Xeon), summing to 2.0 h.", "BoltzTraP2, band interpolation and Boltzmann transport, 3 runs (32 atoms, 30 bands): from 76 s to 2.2 min (both of those: 1,624 irreducible k-points) on 4 vCPUs, summing to 5.6 min.", "BoltzTraP2, band interpolation and search for valleys (32 atoms, 30 bands, 532 irreducible k-points): 41 s on 4 vCPUs (Intel Xeon).", "Together these used 52 vCPU-hours."]}}